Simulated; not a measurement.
{"formula": "ReGaSi", "space_group": "P4/nmm", "property": "Seebeck coefficient against doping and temperature", "of": {"carriers": "holes"}, "method": {"name": "Boltzmann equation at a constant relaxation time, on r²SCAN's bands with spin–orbit coupling", "program": "The DFT code and BoltzTraP2 26.3.1", "known_error": "In our tests on 18 doped crystals with gaps under 1 eV in r²SCAN, it missed 76 measured coefficients by 24 μV/K in the median, and nine in ten by under 100. Our checks add no k-points between the lines that a note describes, so a value can occasionally be off by several times what they show, above all where many bands cross near an edge, as in a supercell."}, "notes": ["In an intermetallic compound of a transition metal, HSE06 can make the gap far too wide.", "The undoped values hang on the gap, and the coefficient above all on the assumption that electrons and holes have the same relaxation time.", "Each mass is that of one parabolic band with as many holes and the same conductivity or Seebeck coefficient. Those are of the holes alone, and count the undoped crystal's own among them.", "While one sign of carrier conducts, the coefficient depends on how the relaxation time changes with energy, and not on its length. The second set of values has scattering in proportion to the density of states, which in doped crystals missed measurements by more, nearly always falling short, and sometimes had the wrong sign.", "The highest power factor is sought among the dopings of 10¹⁷ to 10²¹ per cm³ that give the coefficient the carriers' own sign, and leave the Fermi level within 0.5 eV of the gap.", "Doping only moves the Fermi level in the static crystal's bands, which is crude at 10²¹ per cm³. Phonon drag and polarons are left out, and whether the crystal can be so doped or so heated isn't calculated.", "The remaining notes are on the crystal's structure and ground state.", "In an intermetallic compound, boride, carbide or silicide of a transition metal, the gap in r²SCAN can be too wide as well as too narrow."], "caution": "Some of these results are doubtful; see the notes after them.", "structure": {"origin_choice": 2, "cell": {"a": 3.189, "c": 8.026}, "sites": [["Re", "2c", 0.25, 0.25, 0.2299], ["Ga", "2c", 0.25, 0.25, 0.5858], ["Si", "2c", 0.25, 0.25, 0.9151]], "relaxed_in": "r²SCAN", "starting_structure": "a calculated one from the Materials Cloud three-dimensional crystals database, as copied in the data set Massive Atomic Diversity"}, "values": {"net_doping_per_cm3": [1e+18, 1e+19, 1e+20, 1e+21], "seebeck_coefficient_microvolt_per_K": {"300 K": [429, 249, 85, 20], "600 K": [63, 221, 158, 40], "900 K": [10, 57, 179, 63]}, "seebeck_coefficient_with_scattering_by_density_of_states_microvolt_per_K": {"300 K": [372, 195, 57, 11], "600 K": [219, 239, 108, 21], "900 K": [153, 166, 142, 28]}, "seebeck_coefficient_by_axis_microvolt_per_K": {"a": {"300 K": [434, 249, 85, 20], "600 K": [184, 266, 158, 40], "900 K": [130, 160, 192, 61]}, "c": {"300 K": [-342, 194, 163, 6], "600 K": [-516, -546, 74, 53], "900 K": [-437, -449, -420, 231]}}, "conductivity_over_relaxation_time_1e18_per_ohm_m_s": {"300 K": [0.092, 0.86, 7.2, 52], "600 K": [0.68, 1.0, 6.8, 51], "900 K": [2.9, 3.0, 6.8, 48]}, "conductivity_over_relaxation_time_by_axis_1e18_per_ohm_m_s": {"a": {"300 K": [0.14, 1.3, 11, 77], "600 K": [0.85, 1.4, 10, 76], "900 K": [3.4, 3.7, 10, 72]}, "c": {"300 K": [0.0018, 0.0061, 0.061, 0.66], "600 K": [0.36, 0.17, 0.087, 0.66], "900 K": [1.8, 1.5, 0.43, 0.95]}}, "undoped_seebeck_coefficient_microvolt_per_K": {"300 K": 131, "600 K": 32, "900 K": 5}, "undoped_seebeck_coefficient_with_scattering_by_density_of_states_microvolt_per_K": {"300 K": 379, "600 K": 208, "900 K": 151}, "undoped_seebeck_coefficient_by_axis_microvolt_per_K": {"a": {"300 K": 299, "600 K": 162, "900 K": 126}, "c": {"300 K": -720, "600 K": -510, "900 K": -436}}, "undoped_conductivity_over_relaxation_time_1e18_per_ohm_m_s": {"300 K": 0.017, "600 K": 0.67, "900 K": 2.9}, "undoped_conductivity_over_relaxation_time_by_axis_1e18_per_ohm_m_s": {"a": {"300 K": 0.022, "600 K": 0.81, "900 K": 3.4}, "c": {"300 K": 0.0085, "600 K": 0.39, "900 K": 1.9}}, "undoped_carriers_of_each_sign_per_cm3": {"300 K": 1.2e+17, "600 K": 5.4e+18, "900 K": 2.5e+19}, "fermi_level_below_the_valence_band_top_eV": {"300 K": [-0.06, 0.0, 0.1, 0.42], "600 K": [-0.1, -0.06, 0.08, 0.42], "900 K": [-0.09, -0.07, 0.04, 0.4]}, "conductivity_mass_in_electron_masses": {"300 K": [0.31, 0.33, 0.39, 0.54], "600 K": [0.38, 0.38, 0.42, 0.56], "900 K": [0.43, 0.43, 0.45, 0.59]}, "seebeck_mass_in_electron_masses": {"300 K": [0.67, 0.68, 0.64, 0.66], "600 K": [0.69, 0.69, 0.72, 0.67], "900 K": [0.73, 0.73, 0.74, 0.71]}, "highest_power_factor_over_relaxation_time_1e10_W_per_m_K2_s": {"300 K": 6.6, "600 K": 18, "900 K": 30}, "doping_at_that_power_factor_per_cm3": {"300 K": 3e+19, "600 K": 2e+20, "900 K": 3e+20}, "seebeck_coefficient_at_that_power_factor_microvolt_per_K": {"300 K": 160, "600 K": 112, "900 K": 129}, "gap_of_these_bands_eV": 0.27}, "ground_state": {"method": "r²SCAN", "program": "dft", "energy_above_hull_meV_per_atom": 0, "magnetic_order": "none"}, "notes_on_the_results": {"notes": ["The undoped crystal's own electrons and holes change the coefficient by 10 μV/K or more up to 10¹⁸ per cm³ at 300 K, up to 10¹⁹ at 600 K and up to 10²⁰ at 900 K, and the second set's often at heavier doping and lower temperature too. Those values hang on the gap, and on giving electrons and holes the same relaxation time. HSE06 gives these bands a gap of 0.63 eV.", "The bands have a gap of 0.27 eV, against a gap of 0.33 eV without spin–orbit coupling.", "Within 0.3 eV of their top, the valence bands have maxima at Γ (one valley) and at Γ (one valley, 0.18 eV lower).", "The sums count the calculated bands' states within 1.2 eV of the band edges, with BoltzTraP2's limit on the Fermi function's argument (fd._FD_XMAX) set to 60. For the second set, our script finds the mean squared velocity at each energy in bins of 0.005 meV, on up to eight randomly shifted k-meshes.", "BoltzTraP2 interpolated the bands from 944 k-points that symmetry leaves distinct, and misses further points near the edges by about 1 meV. The crystal's lattice planes lie up to 8.0 Å apart, so each k-point near a band edge was put on a line of 12 across the zone, at right angles to those planes. As a check, the sums were repeated with lines of half as many, and with a Fourier series that is smoother from one line to the next, and on a coarser mesh of the interpolated bands, each time with other random shifts. That changes the given tables of Seebeck coefficients and conductivities by 2% or less, with a coefficient's size taken as at least 86 μV/K and at most 500.", "The values without an axis are for grains of all orientations side by side. It can conduct under 5% as well along c as it does at best, so the coefficient there is of little use, and a few carriers of the other sign can set it."]}, "run_times": {"this_property": ["r²SCAN+SOC single point with band energies, 3 runs (6 atoms, 256 k-points): from 6 s (bands at 122 k-points) to 21 s (bands at 209 k-points) on 16 vCPUs, summing to 36 s.", "r²SCAN+SOC single point with band energies (6 atoms, 256 k-points, bands at 19 k-points): 6 s on 4 vCPUs (AMD EPYC).", "r²SCAN+SOC single point with band energies, 3 runs (6 atoms, 256 k-points): from 58 s to 86 s (both of those: bands at 195 k-points) on 4 vCPUs (Intel Xeon), summing to 3.6 min.", "BoltzTraP2, band interpolation and Boltzmann transport, 4 runs (6 atoms, 6 bands): from 31 s to 81 s (both of those: 944 irreducible k-points) on 4 vCPUs (Intel Xeon), summing to 4.0 min.", "BoltzTraP2, band interpolation and search for valleys (6 atoms, 6 bands, 366 irreducible k-points): 16 s on 4 vCPUs (AMD EPYC).", "Together these used 41 vCPU-minutes."]}}